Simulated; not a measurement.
{"formula": "BaSrTa2O7", "space_group": "Immm", "property": "orbital make-up of the electronic states", "method": {"name": "r²SCAN, with Löwdin's projections of the states", "program": "our DFT code", "known_error": "In our tests on 61 crystals, our DFT code and VASP agreed within 0.05 eV on a centre and 1 point on a share nine times in ten, but another choice of orbitals often changes a share by 10 to 60% of itself, and typically moves a centre by 0.1 eV, or by 0.3 for an early metal's d and 0.7 for a metal's p."}, "notes": ["Our DFT code projects the states on free atoms' orbitals, made orthogonal by Löwdin's method, and our own script averages over energy, so counts and shares are approximate.", "A shell's centre is the mean energy of the middle 80% of its filled states, over all its element's atoms, and its marks are the means around their 10% and 90% points. Its count includes its share of the bonds, so a formally empty shell has one too.", "What a shell has below the lowest energy that is counted, as in the 2s bands of N, O and F, is left out, so its count can be short.", "Energies are from the valence-band top, and states are counted down to −12 eV, or −17 for Ba 5p. A shell may have gaps between its marks, so its centre is a mean and needn't be a level. Weight in a distant band can pull a mark far out, and the centre too.", "The shares of the highest filled and the lowest empty state are means over any states that are degenerate with them. Those within 0.3 eV can differ, since a flatter band nearby can outweigh that state.", "The rest of the states lies in shells that aren't named, such as most elements' outer s, or in no orbital, as between the atoms. Most metals' empty p shells aren't projected on, so their neighbours' counts and shares take in part of that weight.", "The empty d shells of Ba and Sr are projected on for the shares, and not for the counts.", "The d shells of Ba and Sr are wide enough to take in part of the neighbours' states, so their weight in the filled states can be too high.", "These states are calculated without spin–orbit coupling, which would split Ba 5p and Ta 5d.", "The remaining notes are on the crystal's structure and ground state.", "The gap in r²SCAN is typically 20 to 30% too narrow, by our tests."], "structure": {"cell": {"a": 3.993, "b": 7.838, "c": 20.297}, "sites": [["Ba", "4i", 0, 0, 0.2379], ["Sr", "2a", 0, 0, 0], ["Sr", "2d", 0.5, 0, 0.5], ["Ta", "8l", 0, 0.252, 0.3972], ["O", "4h", 0, 0.2129, 0.5], ["O", "4i", 0, 0, 0.3876], ["O", "4j", 0.5, 0, 0.0794], ["O", "8l", 0, 0.2464, 0.0924], ["O", "8l", 0, 0.2966, 0.3072]], "relaxed_in": "r²SCAN", "starting_structure": "a measured one from the Crystallography Open Database"}, "values": {"filled_shells": {"Ba 5p": {"electrons_per_atom": 5.9, "centre_eV": -10.42, "lower_mark_eV": -10.7, "upper_mark_eV": -9.4}, "Ta 5d": {"electrons_per_atom": 2.4, "centre_eV": -3.65, "lower_mark_eV": -5.1, "upper_mark_eV": -2.0}, "O 2p": {"electrons_per_atom": 5.0, "centre_eV": -2.22, "lower_mark_eV": -4.5, "upper_mark_eV": -0.6}}, "shares_within_0.3_eV_of_the_valence_band_top_percent": {"O 2p": 97, "Sr 4d": 1, "the rest": 1}, "shares_within_0.3_eV_of_the_conduction_band_bottom_percent": {"Ta 5d": 94, "O 2p": 3, "Sr 4d": 2, "the rest": 1}, "shares_of_the_highest_filled_state_percent": {"O 2p": 98, "the rest": 1}, "shares_of_the_lowest_empty_state_percent": {"Ta 5d": 96, "Sr 4d": 3, "O 2p": 1}}, "ground_state": {"method": "r²SCAN", "program": "our DFT code", "energy_above_hull_meV_per_atom": 0, "magnetic_order": "none"}, "notes_on_the_results": {"notes": ["The highest energy at which Ba 5p holds most of the states is −10.05 eV, and the next band begins 4.35 eV above that."]}, "run_times": {"this_property": ["Our DFT code, r²SCAN single point with density of states, 2 runs (22 atoms, 7×7×7 k-mesh, 14×14×14 k-mesh for the density of states): 80 s to 2.0 min each on 16 vCPUs (AMD EPYC).", "Of these, the runs added for the analysis of the shells used 21 vCPU-minutes.", "Of these, the runs added for the analysis of the band edges used 33 vCPU-minutes."]}}